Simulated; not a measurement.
{"step": "WI3* → WI2* + I*", "face": "W(110)", "about": "Part of a network of reactions for the thermal atomic layer deposition of W on itself. The slab was cut from the crystal at rev-vdW-DF2's lattice (a = 3.172 Å), and is 6.7 Å thick, with its lowest 50% of atoms held. In rev-vdW-DF2's tests of this slab with Cl, CO and an adatom, a finer k-mesh than the energies' moved an energy of adsorption by up to 0.04 eV (2.1%), a wider cell (where the site was the same) by 0.010 eV (0.5%), and more held layers by 0.02 eV (0.8%), where the percentages are of those energies' mean size.", "method": "Plane-wave PAW DFT in our DFT code. rev-vdW-DF2 made the structures and vibrations, from starts that learned potentials proposed, and r²SCAN+rVV10, optB88-vdW and RPBE are single points on those structures. optB88-vdW is close kin to rev-vdW-DF2, so their agreement shows little, and RPBE has no dispersion, so it binds large fragments too weakly. A star marks what is adsorbed. Each fragment is alone in its cell on a clean face, where a film that grows is crowded and rough. Energies are electronic, with no zero-point energy unless they say so. The slab is W64, with its lowest 32 atoms held, in a cell of 1.14 nm² by 25 Å, with a dipole correction. Its k-mesh is 3×3 for structures and 3×3 for energies, which are extrapolated from a Gaussian smearing of 0.2 eV. Each energy had a search for lower electronic states. rev-vdW-DF2's also tested for a magnet, and the other methods have spin only where it found one. Wavenumbers are with the slab held still, so by the reduced mass the stretch of a bond to one of its atoms is too low, by up to about half where that atom is much the lighter. Reactants and products are each at their lowest found, and apart, from runs that aren't among those timed here. Atoms count as bonded within 1.22 times the sum of their covalent radii plus 0.1 Å, and hollows of different stacking aren't told apart.", "search": "The learned potential PET-MAD began 18 scans and 40 guesses with the bonds half made, and refined the lowest, which it also tried at 24 other places. Another learned potential climbed from 32 copies of the lowest tops. DFT tried 3 of the lowest paths, and a lower one may exist. Moves between sites and conformers are taken to be faster than the step. One calculator jumped between all these structures, which is the likely cause of any warning on its trajectory's energy.", "known_errors": ["Against 15 barriers of small molecules on Ru, Rh, Ir and NiAl, derived from measurements (three are those of functionals that match molecular beams, one of them RPBE), the mean absolute error was 0.41 eV (46% of the mean size) in rev-vdW-DF2, 0.50 (55%) in r²SCAN+rVV10, 0.35 (39%) in optB88-vdW and 0.16 (18%) in RPBE. On average rev-vdW-DF2 put the 7 from the gas 0.56 eV (77%) too low, the 5 splittings on the surface 0.29 eV (31%) too low and the 3 recombinations 0.28 eV (22%) too high. In rev-vdW-DF2, 29 differences between them of over 0.2 eV (0.87 on average) were 58% off, and 86% had the right sign. So rev-vdW-DF2 missed our pass mark (0.2 eV and 25%, with differences under 50% off and 85% right in sign). RPBE met it. Trends between faces are barely tested. No measured case had a halogen, a precursor or a large ligand, or was on Mo or a silicide.", "In all 26 whole reactions that were checked against tabulated enthalpies (of metal halides, carbonyls and RuO₄), all four methods put the way from the gaseous precursor to the film too far uphill, by a mean 1.6 to 1.9 eV a molecule (47% to 57% of the mean size). Their spread doesn't show this error, and how it's shared among the steps is unknown.", "A random 162 steps were searched again on PET-MAD alone, about three times as hard and from another seed. In rev-vdW-DF2 its top was over 0.1 eV lower (about 14% of a typical barrier) in 24, and that much higher in 11. Only 10 of the lower ones were converged saddles that lead to the products, and those were at most 0.5 eV lower.", "As a test of the program alone, VASP made r²SCAN+rVV10 single points on the same structures for 1099 steps of smaller fragments without spin. Its barriers differed from our DFT code's by a mean 0.004 eV (0.6% of their mean size), and by at most 0.03."], "outcome": "The top is a saddle that was converged on DFT's forces, with a negative curvature along its mode. DFT relaxations from its two sides gave the structures before and after it. Those could stop at 0.05 eV/Å, so either may be a shelf and no true minimum. The W–I distance is already 3.57 Å in the minimum before this saddle, as such a bond is stretched in the reactant too.", "top_above_the_reactants_eV": {"rev-vdW-DF2": 0.25, "r²SCAN+rVV10": 0.3, "optB88-vdW": 0.23, "RPBE": 0.27, "range": "0.07 eV, 27% of their mean size (0.07 eV without RPBE)"}, "reaction_energy_eV": {"rev-vdW-DF2": -0.42, "r²SCAN+rVV10": -0.46, "optB88-vdW": -0.33, "RPBE": -0.16, "range": "0.30 eV, 88% of their mean size (0.13 eV without RPBE)", "signs": "agree"}, "rates": {"about": "By transition-state theory, at kT/h over the highest in free energy of the top and the two sides, with no tunnelling, diffusion or count of equivalent paths. Where two fragments meet, a constant is per site, and is to be multiplied by both coverages. The adsorbate's atoms vibrate harmonically on a rigid slab, with imaginary modes and those under 50 cm⁻¹ raised to that, which understates the entropy of what is loosely bound.", "°C": [200, 300, 400], "forward": {"rev-vdW-DF2_zero_point_change_to_the_top_eV": 0.0, "rev-vdW-DF2_prefactor_over_the_top_at_300_°C_per_s": "1.7e+12", "log10_rate_constant_per_s": {"rev-vdW-DF2": [9.6, 10.0, 10.4], "r²SCAN+rVV10": [9.0, 9.6, 10.0], "optB88-vdW": [9.9, 10.3, 10.6], "RPBE": [9.4, 9.9, 10.3], "range": [0.9, 0.7, 0.6], "range_without_RPBE": [0.9, 0.7, 0.6]}}, "backward": {"rev-vdW-DF2_zero_point_change_to_the_top_eV": 0.0, "rev-vdW-DF2_prefactor_over_the_top_at_300_°C_per_s": "1.3e+12", "log10_rate_constant_per_s": {"rev-vdW-DF2": [5.0, 6.2, 7.1], "r²SCAN+rVV10": [4.0, 5.4, 6.4], "optB88-vdW": [6.2, 7.2, 8.0], "RPBE": [7.6, 8.4, 8.9], "range": [3.6, 3.0, 2.5], "range_without_RPBE": [2.2, 1.8, 1.6]}}}, "in_rev-vdW-DF2": {"apart": {"WI3*": "W to 4 W; I to 3 W (×2)", "WI2*": "W to 4 W; I to 3 W (×2)", "I*": "I to 3 W"}, "along_the_path": {"before": {"eV_against_the_top_on_the_structures_mesh": -0.15, "parting_W1–I4_Å": 3.57, "bonded": "W to 4 W; I to 3 W (×2)"}, "top": {"eV_against_the_top_on_the_structures_mesh": 0.0, "parting_W1–I4_Å": 3.67, "bonded": "W to 4 W; I to 3 W; I to 2 W"}, "after": {"eV_against_the_top_on_the_structures_mesh": -0.36, "parting_W1–I4_Å": 4.11, "bonded": "W to 4 W; I to 3 W (×2)"}}, "at_the_top": {"bonds_to_the_slab_Å": {"W1–W(s)": [2.48, 2.53, 2.73, 2.85], "I2–W(s)": [2.79, 2.87, 2.95], "I4–W(s)": [2.78, 2.87]}, "own_bonds_Å": {"W1–I3": 2.68}, "bader_charge_e": -0.87, "bader_charges_e": {"W1": 0.23, "I2": -0.31, "I3": -0.46, "I4": -0.34}, "work_function_eV": {"clean": 5.02, "with_it": 5.04}, "d_band_centre_of_the_bonded_atoms_when_clean_eV": 0.0, "largest_move_of_a_slab_atom_Å": 0.17, "wavenumbers_cm-1": "37i 13 32 61 68 72 75 109 122 126 130 217", "structure_Å": "W1 0.00 0.00 1.87; I2 -1.41 3.16 2.36; I3 -0.28 -0.16 4.53; I4 2.32 -2.77 2.51; W(s) -1.72 1.24 0.15; W(s) -0.87 -1.34 -0.02; W(s) 1.05 1.33 0.00; W(s) 1.88 -1.23 0.13; W(s) -2.73 3.90 0.02; W(s) 0.10 3.91 0.04; W(s) 2.86 -3.87 0.02"}}, "doubts": ["Some of these results are doubtful; see the notes after them."], "notes_on_the_results": {"doubts": ["WI3* is 0.40 eV higher in rev-vdW-DF2 in the lowest pose found with no bond past the usual limit.", "WI2* is 0.16 eV higher in rev-vdW-DF2 in the lowest pose found with no bond past the usual limit."]}, "run_times": ["a search for a fragment's poses with the learned potential PET-MAD (68 atoms): 365 s on 16 vCPUs (AMD EPYC).", "a search for a step's saddles with the learned potential PET-MAD (68 atoms): 317 s on 16 vCPUs (AMD EPYC).", "rev-vdW-DF2 search for a saddle and its ends in our DFT code, with the learned potential PET-MAD choosing the steps, 3 runs (68 atoms): 1,312 to 9,588 s each on 16 vCPUs (AMD EPYC, Intel Xeon).", "rev-vdW-DF2 relaxation of a slab in our DFT code (64 atoms): 78 s on 16 vCPUs (Intel Xeon).", "rev-vdW-DF2 single point on a slab in our DFT code, with a search for lower electronic states, 3 runs (64 to 68 atoms): 122 to 880 s each on 16 vCPUs (AMD EPYC, Intel Xeon).", "r²SCAN+rVV10 single point on a slab in our DFT code, with a search for lower electronic states, 2 runs (64 to 68 atoms): 151 to 245 s each on 16 vCPUs (AMD EPYC, Intel Xeon).", "optB88-vdW single point on a slab in our DFT code, with a search for lower electronic states, 2 runs (64 to 68 atoms): 45 to 55 s each on 16 vCPUs (AMD EPYC).", "RPBE single point on a slab in our DFT code, with a search for lower electronic states, 2 runs (64 to 68 atoms): 29 to 63 s each on 16 vCPUs (AMD EPYC).", "searches for saddles and their ends with a learned potential, and not DFT (68 atoms): 15 s on one shared H100.", "rev-vdW-DF2 force constants of an adsorbate by finite differences in our DFT code (68 atoms): 1,827 s on 16 vCPUs (Intel Xeon)."]}